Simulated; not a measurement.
{"formula": "Y5ZrRu6", "space_group": "Immm", "property": "Bader charges", "method": {"name": "r²SCAN, with Bader's analysis of the density", "program": "our DFT code", "known_error": "In our tests on over 100 crystals, our DFT code's and VASP's mean charges of an element differed by 0.01 e in the median, and by about 0.3 e at most, in perchlorates, where our DFT code's match a calculation with all the electrons."}, "notes": ["Sites are numbered by element in the order of the structure's list, and are given only where an element's atoms differ by 0.05 e or more.", "A Bader charge is not an oxidation state: in a salt it's usually smaller, and in an alloy it also counts how the atoms share the space.", "Our own script averages the atoms' charges, and gives any maximum of the density on a bond between two like atoms of a non-metal or metalloid to those atoms.", "Electrons between the atoms, as in an electride, count as an atom's unless the density has a maximum there."], "structure": {"cell": {"a": 4.764, "b": 6.743, "c": 14.267}, "sites": [["Y", "2a", 0, 0, 0], ["Y", "4i", 0, 0, 0.333], ["Y", "4j", 0.5, 0, 0.1658], ["Zr", "2d", 0.5, 0, 0.5], ["Ru", "4h", 0, 0.2367, 0.5], ["Ru", "8l", 0, 0.2573, 0.1612]], "relaxed_in": "r²SCAN", "starting_structure": "a calculated one from the Alexandria database"}, "values": {"mean_charges_e": {"Y": 1.5, "Zr": 1.49, "Ru": -1.5}, "charges_of_unlike_sites_e": {"Ru1": -1.45, "Ru2": -1.53}, "mean_basin_volumes_Å3": {"Y": 14.2, "Zr": 13.9, "Ru": 24.1}}, "ground_state": {"method": "r²SCAN", "program": "our DFT code", "energy_above_hull_meV_per_atom": 30, "magnetic_order": "none"}, "run_times": {"this_property": ["Our DFT code, r²SCAN single point with Bader charges (12 atoms, 432 k-points): 12 s on 16 vCPUs (AMD EPYC)."]}}